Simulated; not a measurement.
{"formula": "YWB4", "space_group": "Pbam", "property": "electronic permittivity and Born charges", "method": {"name": "HSE06 perturbation theory, with the ions held, on the structure from r²SCAN", "program": "dft", "known_error": "In our tests of HSE06 on 19 crystals without moments, the electronic permittivity was typically 2% from the measured one, and at worst 35% too low."}, "notes": ["The structure's stability wasn't tested in HSE06.", "The values leave out spin–orbit coupling.", "The remaining notes are on the crystal's structure and ground state.", "In an intermetallic compound, boride, carbide or silicide of a transition metal, the gap in r²SCAN can be too wide as well as too narrow."], "caution": "Some of these results are doubtful; see the notes after them.", "values": {"electronic_permittivity": null, "refractive_index": null, "principal_refractive_indices": null, "birefringence": null, "reflectance_below_the_gap": null, "electronic_polarisability_Å3_per_formula_unit": null, "electronic_permittivity_tensor": null, "born_charges_e": null}, "structure": {"cell": {"a": 6.03, "b": 11.653, "c": 3.62}, "sites": [["Y", "4g", 0.1272, 0.1494, 0], ["W", "4g", 0.1297, 0.4161, 0], ["B", "4h", 0.024, 0.693, 0.5], ["B", "4h", 0.1136, 0.5472, 0.5], ["B", "4h", 0.1341, 0.9681, 0.5], ["B", "4h", 0.214, 0.8139, 0.5]], "relaxed_in": "r²SCAN", "starting_structure": "a calculated one from the Materials Project"}, "ground_state": {"method": "r²SCAN", "program": "dft", "energy_above_hull_meV_per_atom": 0, "magnetic_order": "none"}, "notes_on_the_results": {"notes": ["The numbers that follow are only as calculated, and are too unsure to count as results. The response to a field didn't converge with the k-points of our usual mesh, and no finer one was run.", "Electronic permittivity ε∞, with the ions held: 23.19 along a, 20.18 along b and 22.04 along c, with a mean of 21.80. Well below the gap and above the vibrations, the mean gives a refractive index of 4.669, and the birefringence is 0.324.", "Born charges in e, as means over directions: Y +3.98 (principal values +3.17, +3.85 and +4.93), W −3.42 (principal values −5.18, −2.78 and −2.30), B1 +0.05 (principal values −0.51, +0.13 and +0.53), B2 −0.27 (principal values −1.14, −0.09 and +0.44), B3 +0.05 (principal values −0.35, +0.13 and +0.39), B4 −0.40 (principal values −1.49, −0.33 and +0.62).", "Where the gap without exact exchange is narrow or closed, as it is here, HSE06's electronic permittivity can be far off."]}, "run_times": {"this_property": ["HSE06 single point (24 atoms, 30 k-points): 24 s on 16 vCPUs (AMD EPYC).", "HSE06 DFPT permittivity and Born charges with their ground state (24 atoms, 30 k-points): 22 min on 16 vCPUs (AMD EPYC).", "Together these used 5.9 vCPU-hours."]}}